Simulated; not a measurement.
{"formula": "Na2Si2O5", "space_group": "P2_1/c", "property": "spin–orbit splittings at the band edges", "method": {"name": "r²SCAN with spin–orbit coupling", "program": "dft", "known_error": "In our tests on 11 semiconductors with no atom heavier than tellurium, r²SCAN's split-off energies were typically 5% under the measured ones (in Carrier and Wei, arXiv:cond-mat/0403409), while its gaps are usually too narrow, and its spin splittings have had only one test against measurement (Sakano et al., arXiv:1205.3005)."}, "notes": ["The bands, and so the gap, were made self-consistent with spin–orbit coupling, with no atom moved.", "The crystal has an inversion, which with time reversal keeps every level twofold, so no band's spins are split.", "Coordinates of k are in the reciprocal axes of the conventional cell.", "The remaining notes are on the crystal's structure and ground state.", "The gap in r²SCAN is typically 20 to 30% too narrow, by our tests."], "structure": {"cell": {"a": 8.109, "b": 4.835, "c": 12.255, "beta": 104.01}, "sites": [["Na", "4e", 0.1204, 0.2467, 0.0565], ["Na", "4e", 0.363, 0.7246, 0.5275], ["Si", "4e", 0.0975, 0.7031, 0.2232], ["Si", "4e", 0.4728, 0.6817, 0.8183], ["O", "4e", 0.0485, 0.1252, 0.7326], ["O", "4e", 0.1103, 0.7323, 0.5986], ["O", "4e", 0.2743, 0.7457, 0.8202], ["O", "4e", 0.4055, 0.244, 0.5629], ["O", "4e", 0.4837, 0.1469, 0.2865]], "relaxed_in": "r²SCAN", "starting_structure": "a measured one from the Crystallography Open Database"}, "values": {"r²SCAN_gap_without_the_coupling_eV": 5.26, "r²SCAN_gap_with_the_coupling_eV": 5.26, "valence_top_at": "near k = (0.5, 0.42, −0.17)", "conduction_bottom_at": "Γ", "valence_spin_splitting_meV": 0, "valence_spin_splitting_coefficient_α_eV_Å": 0, "conduction_spin_splitting_meV": 0, "conduction_spin_splitting_coefficient_α_eV_Å": 0}, "ground_state": {"method": "r²SCAN", "program": "dft", "energy_above_hull_meV_per_atom": 0, "magnetic_order": "none"}, "notes_on_the_results": {"notes": ["Without the coupling, neither edge is a threefold level that lies clear of the other bands, so no split-off energy is given."]}, "run_times": {"this_property": ["r²SCAN+SOC single point with band energies (36 atoms, 24 k-points, with a search for the band edges over many further k-points): 31 s on 16 vCPUs (AMD EPYC)."]}}